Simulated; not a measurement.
{"formula": "Si2SeS3", "space_group": "Cm", "property": "electronic permittivity and Born charges", "method": {"name": "HSE06 perturbation theory, with the ions held, on the structure from r²SCAN+rVV10", "program": "dft", "known_error": "In our tests of HSE06 on 19 crystals without moments, the electronic permittivity was typically 2% from the measured one, and at worst 35% too low."}, "notes": ["The indices and the reflectance, at normal incidence, hold well below the gap and above the vibrations, and the polarisability is by Clausius and Mossotti's relation. A single permittivity is a mean over directions, and the single index and the reflectance follow from the mean electronic permittivity. The principal indices are listed lowest first, and the birefringence is their spread.", "Tensors have x along a and y in the plane of a and b, and a Born tensor is that of the atom at its site's listed position, with a row for each direction of the field. An element's sites are numbered in the structure's order.", "The structure's stability wasn't tested in HSE06.", "The remaining notes are on the crystal's structure and ground state.", "The gap in r²SCAN+rVV10 is typically 20 to 30% too narrow, by our tests."], "values": {"electronic_permittivity": 4.02, "refractive_index": 2.0, "principal_refractive_indices": [1.844, 1.924, 2.226], "birefringence": 0.382, "reflectance_below_the_gap": 0.112, "electronic_polarisability_Å3_per_formula_unit": 18.2, "electronic_permittivity_tensor": [[3.48, 0, 0.14], [0, 4.96, 0], [0.14, 0, 3.62]], "born_charges_e": [{"site": "Si", "mean": 2.37, "tensor": [[1.41, -0.05, 0.07], [-0.03, 4.21, -0.11], [0.06, -0.14, 1.5]]}, {"site": "Se", "mean": -0.97, "tensor": [[-0.29, 0, -0.2], [0, -1.76, 0], [-0.13, 0, -0.87]]}, {"site": "S1", "mean": -1.25, "tensor": [[-1.04, 0, 0.13], [0, -2.22, 0], [0.05, 0, -0.5]]}, {"site": "S2", "mean": -1.26, "tensor": [[-0.44, 0, -0.28], [0, -2.18, 0], [-0.19, 0, -1.18]]}, {"site": "S3", "mean": -1.25, "tensor": [[-1.05, 0, 0.21], [0, -2.25, 0], [0.16, 0, -0.46]]}]}, "structure": {"cell": {"a": 11.173, "b": 5.597, "c": 5.618, "beta": 119.97}, "sites": [["Si", "4b", 0, 0.2472, 0], ["Se", "2a", 0.3722, 0, 0.6461], ["S", "2a", 0.1181, 0, 0.9115], ["S", "2a", 0.6164, 0, 0.3186], ["S", "2a", 0.8865, 0, 0.1012]], "relaxed_in": "r²SCAN+rVV10", "starting_structure": "a calculated one from the Open Quantum Materials Database"}, "ground_state": {"method": "r²SCAN+rVV10", "program": "dft", "energy_above_hull_meV_per_atom": 13, "magnetic_order": "none"}, "run_times": {"this_property": ["HSE06 single point (6 atoms, 16 k-points): 9 s on 16 vCPUs (AMD EPYC).", "HSE06 DFPT permittivity and Born charges with their ground state (6 atoms, 16 k-points): 2.2 min on 16 vCPUs (AMD EPYC).", "HSE06 DFPT permittivity and Born charges with their ground state (6 atoms, 75 k-points, 144-point k-mesh for the field's response in a reduced basis, 1,440-point k-mesh for the sum of the electric susceptibility, 3×3×3 k-mesh for the exact exchange in that response): 35 min on 32 vCPUs (Intel Xeon).", "Together these used 19 vCPU-hours."]}}